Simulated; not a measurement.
{"formula": "MgZnO2", "space_group": "Pmc2_1", "property": "a dopant's or impurity's charge states, levels and formation energy", "of": {"defect": "F on O's site", "site": ["O", "2a", 0, 0.1638, 0.6163]}, "series": ["Guests on O's site in MgZnO2 (Pmc2_1)", "F on O's site in different crystals"], "results": {"r²SCAN": {"method": {"name": "r²SCAN supercell at one k-point, searched from several starting structures in PBEsol, corrected for its size, and set against HSE06's band edges, with the energies of the states that are stable or nearly so from a larger supercell of 160 atoms", "program": "VASP 6.6.1 for the supercells and the alignment of the band edges, and our DFT code for the host's permittivities, gap in HSE06 and competing phases, with our own scripts for the search, the relaxations and the size correction", "known_error": "As it's run here, 16 levels of single donors were 0.12 eV from measured ones on average, or 39% of their mean depth. It gave no value for 4 more, which may be the harder ones. The tests of the method as it's run here weren't blind: the calculation, and our rules for which values count, were refined after results on those cases had been seen, though nothing was fitted to them. With earlier builds and no larger supercell, a blind test missed our pass mark on 20 donors, whose depths were 0.15 eV from measured ones on average (75% of the mean depth). Formation energies were checked only for 8 interstitial 3d metals in Si, and were 0.43 eV (16%) from measured ones on average, and mostly too low.", "formation_energies": "They are VASP's, all lowered by 0.11 eV, which is our DFT code's difference from it on single points at a charge of +1, each with its own elements. That is because VASP's PAW files here are lighter."}, "values": {"host_band_gap_in_HSE06_eV": 3.87, "stable_charges": [1, 0], "transition_levels": [{"charges": "+1/0", "rests_on": "a hydrogen-like model with r²SCAN's band mass", "above_valence_band_eV": 3.78, "below_conduction_band_eV": 0.08, "kind": "shallow donor"}], "formation_energy_with_fermi_level_at_valence_band_top_eV": {"+1": -2.21, "0": 1.57}, "formation_energy_with_fermi_level_in_mid_gap_eV": -0.28, "growth_for_these_energies": {"favours_the_defect": "most", "chemical_potentials_from_elements_at_0_K_eV": {"F": -4.43, "O": -3.28}, "in_equilibrium_with": ["the phases into which the crystal would decompose, in its place", "elemental Zn", "solid ZnO from the Materials Project", "solid MgO from the Materials Project", "solid MgF₂ from the Materials Project"]}}, "bader_charges": {"method": "Bader's partition of r²SCAN's density in our DFT code, on VASP's structures and spins, in units of e. They are usually much smaller than formal charges.", "by_the_cell's_charge": {"+1": {"guest": -0.9, "atom_that_it_replaces": -1.5, "nearest_neighbours": [{"element": "Mg", "count": 2, "mean_charge": 1.75, "in_the_perfect_crystal": 1.74}, {"element": "Zn", "count": 2, "mean_charge": 1.27, "in_the_perfect_crystal": 1.27}]}}}, "second_code": {"method": "Our DFT code repeated the stable states in r²SCAN as single points on VASP's structures and spins, with its own PAW files and its own energies of the elements. It then searched each for a lower electronic state, with the spin free and the atoms held. The structures, the band edges, any change in a larger supercell and any hydrogen-like estimate are taken from the first calculation, so those aren't checked.", "formation_energy_from_the_elements_in_mid_gap": {"VASP_eV": -1.31, "dft_eV": -1.42, "difference_as_percent": -8.4}, "search_by_charge": {"+1": "It found no state more than 0.05 eV lower."}}}, "HSE06": {"method": {"name": "HSE06 supercell at one k-point, with the atoms relaxed from where r²SCAN left them after a search in PBEsol, and corrected for its size, with r²SCAN's changes of energy in a larger supercell of 160 atoms", "program": "Our DFT code, after the semilocal runs in VASP 6.6.1, with our own scripts for the search, the relaxations and the size correction", "known_error": "As it's run here, 19 levels of single donors were 0.10 eV from measured ones on average, or 32% of their mean depth. It gave no value for 1 more, which may be the harder ones. The tests of the method as it's run here weren't blind: the calculation, and our rules for which values count, were refined after results on those cases had been seen, though nothing was fitted to them. With an earlier build of VASP, no larger supercell and the atoms held, a blind test missed our pass mark on 20 donors, whose depths were 0.13 eV from measured ones on average (59% of the mean depth)."}, "values": {"host_band_gap_eV": 3.87, "stable_charges": [1, 0], "transition_levels": [{"charges": "+1/0", "rests_on": "a hydrogen-like model with r²SCAN's band mass", "above_valence_band_eV": 3.78, "below_conduction_band_eV": 0.08, "kind": "shallow donor"}]}}, "DD-RSH-CAM": {"method": {"name": "DD-RSH-CAM supercell at one k-point, with the atoms relaxed from where r²SCAN left them after a search in PBEsol, and corrected for its size, with r²SCAN's changes of energy in a larger supercell of 160 atoms", "program": "Our DFT code, after the semilocal runs in VASP 6.6.1, with our own scripts for the search, the relaxations and the size correction", "known_error": "As it's run here, 20 levels of single donors were 0.15 eV from measured ones on average, or 50% of their mean depth, and mostly too deep. The tests of the method as it's run here weren't blind: the calculation, and our rules for which values count, were refined after results on those cases had been seen, though nothing was fitted to them. With an earlier build of VASP, no larger supercell and the atoms held, a blind test missed our pass mark on 17 donors, whose depths were 0.19 eV from measured ones on average (79% of the mean depth)."}, "values": {"host_band_gap_eV": 5.73, "stable_charges": [1, 0], "transition_levels": [{"charges": "+1/0", "rests_on": "a hydrogen-like model with r²SCAN's band mass", "above_valence_band_eV": 5.65, "below_conduction_band_eV": 0.08, "kind": "shallow donor"}]}}}, "agreement": "The functionals r²SCAN, HSE06 and DD-RSH-CAM agree that this defect can turn positive (a donor level), and that it is stable at a charge of +1 and 0. A level counts here however deep it is, and needn't dope the crystal. The one level that can be compared is (+1/0): r²SCAN, HSE06 and DD-RSH-CAM make it shallow by the same hydrogen-like model, and differ by 1% of the gap. These results aren't independent: the hybrids start from r²SCAN's structures and spins, or from each other's, and try no other charge, and r²SCAN takes HSE06's band edges.", "formation_energy_from_the_elements_in_mid_gap": {"about": "The guest comes from its element at 0 K, and any atom that it replaces returns to its own, so no compound limits their chemical potentials. The Fermi level is in the middle of HSE06's gap, and each method has its own lowest charge there. The elements have r²SCAN's structures and magnetic orders in each method, but for weak moments and moves worth under 0.05 eV, and any change that r²SCAN found in a larger supercell is added in each. Unless it's noted otherwise, the r²SCAN and rev-vdW-DF2 values are VASP's, shifted by our DFT code's difference from it on single points in r²SCAN. The HSE06 value comes from the same code and supercells as its levels, with no dispersion forces. The rev-vdW-DF2 value comes from single points in VASP on r²SCAN's structures and spins, at each charge within 0.5 eV of the lowest in r²SCAN. HSE06's and rev-vdW-DF2's formation energies haven't been checked against measurements.", "r²SCAN": {"program": "VASP, shifted towards our DFT code", "charge": 1, "energy_eV": -1.42}, "HSE06": {"program": "our DFT code", "charge": 1, "energy_eV": -1.48, "by_charge_with_fermi_level_at_valence_band_top_eV": {"+1": -3.41}}, "rev-vdW-DF2": {"program": "VASP, shifted towards our DFT code", "charge": 1, "energy_eV": -1.29}, "agreement": {"on_the_sign": "they agree", "spread_eV": 0.19, "spread_as_percent_of_the_mean_size": 14}}, "explaining_quantities": {"about": "These are for the first supercell, and the charges that came out stable, except those whose energy is only an estimate. Each functional relaxes from the last one's structure, and stops once it's predicted to gain under 8 meV more (16 in r²SCAN, after its first step), so distances may be a few hundredths of an Å off its own minimum, or still the last one's. One k-point can split bonds that should be equal, by as much as 6% for a soft centre in a narrow gap, and so a splitting of that size doesn't show a real distortion. A guest's move off its site may be false too. Orbitals are Kohn–Sham ones at the supercell's one k-point, which misses the band edges, and count from that functional's own valence-band top with no correction for the cell's charge, so they aren't transition levels. The nearest atoms needn't all be bonded.", "host_band_edges_on_r²SCAN's_structure_with_the_mean_potentials_aligned": {"r²SCAN": {"valence_band_top_eV": 0.0, "conduction_band_bottom_eV": 2.66}, "HSE06": {"valence_band_top_eV": -0.92, "conduction_band_bottom_eV": 2.95}}, "host_static_permittivity_in_r²SCAN_principal_values": [6.5, 6.9, 7.7], "r²SCAN": {"moments_and_shares": "within VASP's atomic spheres", "nearest_atoms_of_the_replaced_atom_Å": {"Mg": [1.97, 1.97], "Zn": [1.98, 1.98]}, "by_charge": {"+1": {"no_atom_moved_in_this_functional": true, "nearest_atoms_Å": {"Mg": [2.01, 2.01], "Zn": [2.3, 2.31]}, "guest_off_its_site_Å": 0.09, "largest_move_of_a_host_atom_Å": 0.27, "the_cell's_moment_μB": 0, "highest_filled_orbital": {"eV": -0.08, "percent_on_the_guest": 0}, "lowest_empty_orbital": {"eV": 3.38, "percent_on_the_guest": 1}}}}, "HSE06": {"moments_and_shares": "Hirshfeld's and Voronoi's, in our DFT code", "nearest_atoms_of_the_replaced_atom_Å": {"Mg": [1.97, 1.98], "Zn": [1.98, 1.98]}, "by_charge": {"+1": {"nearest_atoms_Å": {"Mg": [2.01, 2.02], "Zn": [2.31, 2.31]}, "guest_off_its_site_Å": 0.11, "largest_move_of_a_host_atom_Å": 0.27, "the_cell's_moment_μB": 0, "highest_filled_orbital": {"eV": -0.08, "percent_on_the_guest": 0}, "lowest_empty_orbital": {"eV": 4.62, "percent_on_the_guest": 3}}}}, "DD-RSH-CAM": {"moments_and_shares": "Hirshfeld's and Voronoi's, in our DFT code", "nearest_atoms_of_the_replaced_atom_Å": {"Mg": [1.96, 1.97], "Zn": [1.98, 1.98]}, "by_charge": {"+1": {"nearest_atoms_Å": {"Mg": [2.0, 2.01], "Zn": [2.3, 2.3]}, "guest_off_its_site_Å": 0.13, "largest_move_of_a_host_atom_Å": 0.25, "the_cell's_moment_μB": 0, "highest_filled_orbital": {"eV": -0.12, "percent_on_the_guest": 0}, "lowest_empty_orbital": {"eV": 6.48, "percent_on_the_guest": 3}}}}}, "structure": {"host": {"relaxed_in": "r²SCAN", "relaxed_by": "our DFT code", "cell": {"a": 3.265, "b": 5.614, "c": 5.153}, "sites": [["Mg", "2a", 0, 0.1706, 0], ["Zn", "2b", 0.5, 0.333, 0.5002], ["O", "2a", 0, 0.1638, 0.6163], ["O", "2b", 0.5, 0.3324, 0.1146]], "starting_structure": "an ordered model of a disordered alloy, made by putting other elements into a structure from the Materials Project or the Crystallography Open Database and relaxing it with the learned potential PET-OMat"}, "defect_in_r²SCAN": {"supercell_vectors_Å": [[-6.529, 5.614, 5.153], [-6.529, 5.614, -5.153], [-6.529, -5.614, 5.153]], "the_16_nearest_atoms_from_the_guest_by_charge_Å": {"+1": [["Mg", 0.0, -1.89, -0.68], ["Mg", 0.0, 0.1, 2.01], ["Zn", 1.86, 1.14, -0.75], ["Zn", -1.86, 1.14, -0.74], ["O", 0.0, -1.77, 2.5], ["O", 1.64, 1.01, 2.48], ["O", -1.64, 1.01, 2.47], ["O", 0.0, -1.74, -2.63], ["O", 1.64, -2.7, -0.07], ["O", -1.64, -2.7, -0.07], ["O", 1.62, 1.0, -2.66], ["O", -1.62, 1.0, -2.65], ["O", 3.27, 0.04, -0.04], ["O", -3.27, 0.04, -0.04], ["Mg", 0.0, 0.1, -3.29], ["O", 1.63, 2.91, -0.07]]}}}, "notes": {"on all the methods": ["Charges from +1 to −1 were calculated, in a supercell of 64 atoms whose images lie 10.0 Å apart. There, at one mean-value k-point, away from Γ, VASP relaxed 30 defect structures with PBEsol, and then, with r²SCAN, the best at each charge that the defect held. A relaxation stops, often at its first step in the second functional, once it is predicted to gain under 4 meV more in the first or 8 meV in the second (16 after its first step), and that gain is counted. One that runs out of steps may have up to 50 meV left. The size correction (after Kumagai and Oba) uses a static permittivity of 6.5 to 7.7 by axis. Of the structures in PBEsol, 4 began from random distortions on the reported site, at a charge of +1. Where PBEsol left other forms near the best there, the lowest few were relaxed in r²SCAN too. Last, one in PBEsol began from the best structure of a nearby charge. That stage found no clearly lower state that is counted. Each of two sites of O had its own search through the charges. The numbers here are for the site O1, on which the defect costs least in r²SCAN, to within 0.05 eV, at a charge of +1.", "At a charge of −1 the extra electrons spread widely from each of the search's usual starting structures that settled in PBEsol, whose conduction band lies too low. So three distorted starting structures were relaxed again at a k-point where that band lies 1.02 eV higher. The lowest structure that kept those electrons localised was relaxed in r²SCAN at the usual k-point, and kept them there too.", "The levels on the other site are only for information, and are from r²SCAN's energies in the first supercell, counted from HSE06's valence-band top. On O2 it costs 0.05 eV more in mid-gap, and has (+1/0) shallow, about 0.084 eV from the conduction-band bottom by a hydrogen-like model.", "Only the nearest neighbours are listed, so longer bonds may be left out.", "An element's sites are numbered in the order in which the structure lists them.", "Every value leaves out spin–orbit coupling, which in r²SCAN hardly changes the host's gap.", "The host was relaxed with its symmetry kept. On a coarser k-mesh that both codes took, VASP's gap with the supercell's PAW files differs from our DFT code's in HSE06 by −0.040 eV (−1.0%), and in DD-RSH-CAM by −0.059 eV (−1.0%). The conduction-band bottom is set by our DFT code's gap, so depths below it from VASP's cells would change by as much against VASP's own.", "DD-RSH-CAM's share of exact exchange comes from the electronic permittivity in r²SCAN, and wasn't made self-consistent. Fitted to the screening in the random-phase approximation on r²SCAN's bands, its inverse range is 1.39 Å⁻¹.", "The search can still miss a lower structure. In 91 settled defects of a random sample, twelve further random starting structures at each charge that they held lowered the least energy at some Fermi level by over 0.1 eV in 11, in r²SCAN's first supercell. The median of those falls was 0.4 eV (17% of the gap), and the largest 1.9 eV. Counting unstable charges too, 27 of 424 states fell by over 0.1 eV. This record's values include no such further random structures.", "To scale any error here, 0.1 eV is 2.6% of this crystal's gap in HSE06. The tests and other runs of ours that the methods' notes cite mostly used earlier builds of the programs."], "on r²SCAN": ["Aligned by the mean electrostatic potential, HSE06's valence-band top lies 0.92 eV below r²SCAN's, and its conduction-band bottom 0.29 eV above r²SCAN's, whose gap is 2.66 eV with the supercell's settings. Unless it is said below, a deep level stays put while those edges move, so its depth changes by that edge's shift.", "With r²SCAN, VASP also relaxed the states that are stable or nearly so in a larger supercell, of 160 atoms whose images lie 13.1 Å apart, and corrected them likewise. That changed their energies by +0.02 eV at +1. The results include those changes, while the structures are the first cell's. Any other charge takes the change of the nearest one that was repeated. Counting from the valence-band top, the first cell alone gave (+1/0) shallow, about 0.084 eV from the conduction-band bottom by a hydrogen-like model.", "The level (+1/0) is shallow: no deeper state of its electron was found by a search that began in PBEsol, and a hydrogen-like model with a calculated band mass of 0.3 free-electron masses binds it by roughly 0.084 eV.", "At a charge of +1, it has 2 Mg at 2.01 Å and 2 Zn at 2.30 Å, where O had 2 Mg at 1.97 Å and 2 Zn at 1.98 Å.", "These energies put the crystal 51 meV per atom above its competing phases of other formulas, so it is taken as level with them, which narrows the chemical potentials' range or fixes them.", "With the Fermi level at the valence-band top, the formation energy is 6.44 eV at a charge of −1. By these runs that charge is never stable, and in a larger cell the defect may not keep it.", "F₂ and O₂ are taken as no richer than at 1000 K and 1 bar, and all else is at 0 K. With the Fermi level less than 2.21 eV above the valence-band top its energy is below zero, so it would form until it had pushed the Fermi level back. No growth is in equilibrium with so unstable a crystal. ", "HSE06 often makes so wide a gap too narrow, by a few tenths of an eV or, in the widest, by over 2 eV, so levels may lie further from one edge or both than is given, and one just inside the true gap may be missed. The edges' error also passes into the formation energies of charged states, and of those with a shallow or localised carrier.", "The chemical potentials rest on energies at 0 K in r²SCAN, by our DFT code, of the elements, the host and any competing phases, each relaxed within its symmetry and searched for lower magnetic states in small cells. Those phases were picked from lists of known and predicted crystals by earlier calculations and learned potentials' estimates, so one may have been missed. Unmeasured cells that seem to be only the host with a little of the guest weren't counted."], "on HSE06": ["Our DFT code then relaxed the perfect cell and three of the defect's structures in HSE06, on the same lattice. The perfect cell's atoms moved by up to 0.01 Å, which gained 0.01 eV, and the defect's structures were given the same moves beforehand. The valence-band top and the gap of 3.87 eV are HSE06's by our DFT code for the crystal's own cell, whose atoms were relaxed likewise, but on a k-mesh and with its symmetry kept. That hardly changed the gap.", "At each structure's end our DFT code searched for a lower electronic state, with the net spin free. The atoms were held in that search, so it can miss a state that is lower only once they have moved. For the states that count it found none more than 0.03 eV lower.", "With r²SCAN, VASP also relaxed the states that are stable or nearly so in a larger supercell, of 160 atoms whose images lie 13.1 Å apart, and corrected them likewise. That changed their energies by +0.02 eV at +1. HSE06 wasn't run in that cell, and its energies at those charges are given the same changes. Any other charge takes the change of the nearest one that was repeated.", "As the Fermi level rises through the gap, the defect's charge goes from +1 to 0. (+1/0) is shallow: no deeper state of its electron was found, and a hydrogen-like model with a calculated band mass of 0.3 free-electron masses binds it by roughly 0.084 eV. No negative state was found to be stable in the gap.", "Counting from the valence-band top, the study from r²SCAN's energies, in the same gap, has (+1/0) shallow, about 0.084 eV from the conduction-band bottom by a hydrogen-like model.", "At a charge of +1, it has 2 Mg at 2.02 Å and 2 Zn at 2.31 Å, where O had 2 Mg at 1.98 Å and 2 Zn at 1.98 Å.", "In HSE06 some of the charge is in a band at a charge of 0, so that state is left out.", "The defect's own relaxation in HSE06 gained 0.00 eV at +1 and 0.03 eV at −1.", "These further numbers aren't settled. A state at a charge of 0 isn't counted, since some of the charge is in a band. If it is counted, then by HSE06's own states, at +1, 0 and −1, (+1/0) lies 0.35 eV inside the conduction band. The energy of so spread an electron depends on the cell. At its one k-point, the perfect crystal's lowest empty level lies 0.88 eV above the conduction-band bottom, and the electron gains up to 0.17 eV by exchange with itself.", "A shallow level's depth isn't the hybrid's own, since the model takes the mass and permittivity that the study in r²SCAN used. HSE06 often makes so wide a gap too narrow, by a few tenths of an eV or, in the widest, by over 2 eV, so levels may lie further from one edge or both than is given, and one just inside the true gap may be missed."], "on DD-RSH-CAM": ["Our DFT code then relaxed the perfect cell and three of the defect's structures in DD-RSH-CAM, on the same lattice. The perfect cell's atoms moved by up to 0.01 Å, which gained 0.01 eV, and the defect's structures were given the same moves beforehand. The valence-band top and the gap of 5.73 eV are DD-RSH-CAM's by our DFT code for the crystal's own cell, whose atoms were relaxed likewise, but on a k-mesh and with its symmetry kept. That widened the gap by 0.01 eV. DD-RSH-CAM's share of exact exchange falls from 100% at short range to 30% at long range, which is the inverse of the crystal's electronic permittivity, and is half way between at 0.3 Å.", "At each structure's end our DFT code searched for a lower electronic state, with the net spin free. The atoms were held in that search, so it can miss a state that is lower only once they have moved. For the states that count it found none more than 0.03 eV lower.", "With r²SCAN, VASP also relaxed the states that are stable or nearly so in a larger supercell, of 160 atoms whose images lie 13.1 Å apart, and corrected them likewise. That changed their energies by +0.02 eV at +1. DD-RSH-CAM wasn't run in that cell, and its energies at those charges are given the same changes. Any other charge takes the change of the nearest one that was repeated.", "As the Fermi level rises through the gap, the defect's charge goes from +1 to 0. (+1/0) is shallow: no deeper state of its electron was found, and a hydrogen-like model with a calculated band mass of 0.3 free-electron masses binds it by roughly 0.084 eV. No negative state was found to be stable in the gap (though the crossing (+1/−1) lies only 0.14 eV inside the conduction band).", "Counting from the valence-band top, the study from r²SCAN's energies, in HSE06's gap of 3.9 eV, has (+1/0) shallow, about 0.084 eV from the conduction-band bottom by a hydrogen-like model.", "At a charge of +1, it has 2 Mg at 2.01 Å and 2 Zn at 2.30 Å, where O had 2 Mg at 1.97 Å and 2 Zn at 1.98 Å.", "At a charge of −1 it can rearrange, but the best such structure that was found misses being stable by 0.36 eV where it comes nearest: it has 2 Mg at 1.87 Å, where O had 2 Mg at 1.97 Å and 2 Zn at 1.98 Å (of which 2 Zn are now 2.51 to 2.69 Å away), and lies 1.0 Å off the site.", "In DD-RSH-CAM some of the charge is in a band at a charge of 0, so that state is left out.", "The defect's own relaxation in DD-RSH-CAM gained 0.01 eV at +1 and 0.09 eV at −1.", "These further numbers aren't settled. A state at a charge of 0 isn't counted, since some of the charge is in a band. If it is counted, then by DD-RSH-CAM's own states, at +1, 0 and −1, (+1/0) lies 0.07 eV below the conduction-band bottom. The energy of so spread an electron depends on the cell. At its one k-point, the perfect crystal's lowest empty level lies 0.90 eV above the conduction-band bottom, and the electron gains up to 0.57 eV by exchange with itself.", "A shallow level's depth isn't the hybrid's own, since the model takes the mass and permittivity that the study in r²SCAN used. In our tests on oxides of Zn, Cd or main-group metals, DD-RSH-CAM's gap was usually wider than the measured one, in nine of them by 0.7 eV on average. So this gap may be too wide, and levels may lie nearer one edge or both than is given."]}, "run_times": ["HSE06 single point, with a search for lower states, in our DFT code (64 atoms): 159 s on 8 vCPUs (AMD EPYC).", "HSE06 relaxation, with a search for lower states, in our DFT code, 4 runs (64 atoms): 133 to 977 s each on 8 vCPUs (AMD EPYC, Intel Xeon).", "HSE06 band edges of the host in our DFT code (8 atoms): 12 s on 16 vCPUs (AMD EPYC).", "HSE06 relaxation of the host's own cell in our DFT code (8 atoms): 16 s on 8 vCPUs (AMD EPYC).", "HSE06 band edges of the host in our DFT code (8 atoms): 24 s on 8 vCPUs (AMD EPYC).", "DD-RSH-CAM single point, with a search for lower states, in our DFT code (64 atoms): 240 s on 8 vCPUs (AMD EPYC).", "DD-RSH-CAM relaxation, with a search for lower states, in our DFT code, 4 runs (64 atoms): 191 to 1,221 s each on 8 vCPUs (AMD EPYC, Intel Xeon).", "DD-RSH-CAM band edges of the host in our DFT code (8 atoms): 14 s on 16 vCPUs (AMD EPYC).", "DD-RSH-CAM relaxation of the host's own cell in our DFT code (8 atoms): 81 s on 8 vCPUs (Intel Xeon).", "DD-RSH-CAM band edges of the host in our DFT code (8 atoms): 54 s on 8 vCPUs (Intel Xeon).", "HSE06 single point of a reference in our DFT code, 2 runs (2 atoms): 5 to 10 s each on 8 vCPUs (AMD EPYC).", "r²SCAN single point, with a search for lower states, in our DFT code, 2 runs (64 atoms): 108 to 110 s each on 8 vCPUs (Intel Xeon).", "r²SCAN single point of a reference in our DFT code, 2 runs (2 atoms): 5 to 12 s each on 8 vCPUs (AMD EPYC)."]}